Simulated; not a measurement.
{"formula": "La8In2Al", "space_group": "C2/m", "property": "magnetic ground state among collinear orders", "method": {"name": "r²SCAN", "program": "dft", "known_error": "On metals with no moment on V to Ni or in an f shell in our tests, it told rightly whether a magnet has a net moment or is an antiferromagnet in 4 of 7, gave moments to 7 of 18 that have no magnetic order, and made weak magnets' moments several times too large. Its competing phases and elements may have used any of our builds. Put on one zero, their energies agreed within 0.13 meV per atom in nine of ten, but about one magnetic run in fifty ended in another state."}, "notes": ["The moments are spins alone, and a site's is that within a sphere whose radius is about 0.4 of its atom's shortest bond.", "A label such as La3 counts that element's sites, in the structure's order.", "The polarisation is averaged over about 0.1 eV."], "caution": "Some of these results are doubtful; see the notes after them.", "structure": {"cell": {"a": 19.19, "b": 5.446, "c": 7.495, "beta": 111.47}, "sites": [["La", "4i", 0.0918, 0, 0.4498], ["La", "4i", 0.1546, 0, 0.9401], ["La", "4i", 0.2975, 0, 0.7179], ["La", "4i", 0.4972, 0, 0.2422], ["In", "4i", 0.3238, 0, 0.2962], ["Al", "2a", 0, 0, 0]], "relaxed_in": "r²SCAN", "starting_structure": "a calculated one from the Alexandria database"}, "values": {"magnetic_order": "ferromagnetic", "kind_of_order_is_decided_in_this_method": false, "net_moment_μB_per_formula_unit": 0.4, "magnetisation_T": 0.013, "site_moments_μB": {"La3": 0.12, "La4": -0.03}, "spin_polarisation_at_fermi_level_percent": 8, "list_of_orders": [{"order": "parallel spins", "energy_meV_per_magnetic_atom": -1.5}, {"order": "no moments", "energy_meV_per_magnetic_atom": 0}]}, "ground_state": {"method": "r²SCAN", "program": "dft", "energy_above_hull_meV_per_atom": 44}, "notes_on_the_results": {"notes": ["By their coarse meshes of k-points, the list's energies can be several meV off.", "The magnetic order is undecided, since the lowest states are too close to rank with confidence. One of them has no moments, and the values are for another. DFT often gives a metal weak moments that the real one lacks, so this one's may not be real.", "This is the lowest state found from 11 collinear starts. The list's distances and energies, per magnetic atom, are from rougher runs with fewer k-points, on the structure relaxed from parallel spins. With the full k-points, and relaxed only where that promised a gain, the best other state lies 1.5 meV per magnetic atom higher. The atoms that count as magnetic here are 1/4 of the La."]}}